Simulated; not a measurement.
{"formula": "VO(SO4)", "space_group": "P4/n", "property": "Bader charges", "method": {"name": "r²SCAN+U+rVV10 (U = 1 eV on V), with Bader's analysis of the density", "program": "our DFT code", "known_error": "In our tests on over 100 crystals, our DFT code's and VASP's mean charges of an element differed by 0.01 e in the median, and by about 0.3 e at most, in perchlorates, where our DFT code's match a calculation with all the electrons."}, "notes": ["Sites are numbered by element in the order of the structure's list, and are given only where an element's atoms differ by 0.05 e or more.", "A Bader charge is not an oxidation state: in a salt it's usually smaller, and in an alloy it also counts how the atoms share the space.", "Our own script averages the atoms' charges, and gives any maximum of the density on a bond between two like atoms of a non-metal or metalloid to those atoms.", "The remaining notes are on the crystal's structure and ground state.", "A real form can lie above another if it is made at high pressure or temperature. DFT can also misrank two forms, as r²SCAN puts rutile above anatase, and hcp Co above bcc.", "r²SCAN+U+rVV10 can choose the wrong magnetic order, or give one to a crystal that really has none.", "A U can give moments to a compound with one d electron that really has none, as it does the metal SrVO₃, and VO₂, whose ions really pair."], "caution": "The crystal's structure or ground state is in some doubt; see the notes after the results.", "structure": {"origin_choice": 2, "cell": {"a": 6.233, "c": 3.955}, "sites": [["V", "2c", 0.25, 0.25, 0.1258], ["S", "2a", 0.25, 0.75, 0], ["O", "2c", 0.25, 0.25, 0.7216], ["O", "8g", 0.0626, 0.7042, 0.7832]], "relaxed_in": "r²SCAN+U+rVV10 (U = 1 eV on V)", "starting_structure": "a measured one from the Crystallography Open Database"}, "values": {"mean_charges_e": {"V": 2.2, "S": 4.12, "O": -1.26}, "charges_of_unlike_sites_e": {"O1": -0.84, "O2": -1.37}, "mean_basin_volumes_Å3": {"V": 7.4, "S": 3.3, "O": 13.2}}, "ground_state": {"method": "r²SCAN+U+rVV10", "program": "our DFT code", "energy_above_hull_meV_per_atom": 11, "magnetic_order": "ferromagnetic", "kind_of_order_is_decided_in_this_method": false}, "notes_on_the_results": {"notes": ["The remaining notes are on the crystal's structure and ground state.", "The crystal lies 11 meV per atom above another structure of this formula, a measured one (COD 1557985) in space group Pnma.", "The magnetic order is undecided, since the lowest states are too close to rank with confidence.", "The gap depends on the order: in r²SCAN+U+rVV10 and on the same k-points, another state, with opposed spins and no net moment, has a gap that is 0.32 eV wider."]}, "run_times": {"this_property": ["Our DFT code, r²SCAN+U+rVV10 single point with Bader charges (14 atoms, 384 k-points, spin-polarised): 13 s on 16 vCPUs (AMD EPYC)."]}}